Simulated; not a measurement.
{"what": "One Ar atom of 25 eV hits bare amorphous InGaZnO₄, along the normal, as an ion from a plasma would", "aimed_at": "a point 0.1 Å from the highest atom, which is O", "series": "Other records change one of the energy, the projectile, the angle, the aim and the surface.", "method": "Born–Oppenheimer dynamics on r²SCAN forces from plane-wave PAW DFT in VASP, at a cutoff of 400 eV, with the PAW files O_GW_new, Zn_GW, In_d_GW, Ga_d_GW, H_GW and Ar_GW, the Γ point, Gaussian smearing of 0.08 eV and no dipole correction. Our script moved the atoms by velocity Verlet, with a varying time step. The slab was relaxed in r²SCAN, to forces of 0.04 eV/Å, and starts at rest, with no thermal or zero-point motion. The Ar arrives as a neutral atom with 25 eV far from the surface, and stands for an ion that has been neutralised on its way in. The atoms at the slab's back are on weak springs, with friction and a mass of at least 16 daltons, so that they take up the shock as a deep solid would. Atoms over 6.1 Å to the side of the first contact have a weaker friction, which takes up what would have spread sideways, unless the projectile has touched them or they're off their sites. Spin-polarised states are tried as atoms come loose. They're also tried every 70 steps while a bond is broken. From 247 fs on, up to 32 more trials come every four steps while a recoil of B, C, N, O, S, Se, Mo or W that has been torn from its bonds has no moment, or has come back with a high spin (when a lower one is tried), and up to 20 of them every ten steps while a bond is broken and there's no spin. A torn recoil counts as loose. If a trial's state is lower, and the atom or group that gains the moment is loose, that gets the difference back as motion, having been pulled back by too high a state. Otherwise the difference is lost. Whatever comes clear of the slab is taken out of the cell, and its energy is corrected for the rest of its way by calculating it and the slab apart. The run ends 60 fs after the last atom had 1 eV or was on its way out, or at a limit of time or steps. It goes on for up to 510 fs after the hardest collision while a halogen, or a projectile heavier than He, is driven in and most of the energy is potential, since it may then rebound. If a bond has changed, an atom other than H is over 2 Å from its place, or the slab has gained or lost an atom, it's then relaxed with its back held, which is a sudden quench. Any fall to another spin state that VASP made by itself, between trials, counts in the total's error.", "surface": "The slab was cut from a glass that the learned potential PET-MAD-S 1.6 quenched from the melt, and that r²SCAN+rVV10 relaxed to zero stress. Its lower part is held, and carries three split water molecules. That potential placed the water, and annealed the slab, and r²SCAN+rVV10 then chose among several forms. This is one patch of 1.2 nm² of one glass, whose sites differ from each other and from other patches'. For this impact it was repeated sideways, to 2 times the area. The cell is Ga₂₄In₂₄Zn₂₄O₁₀₂H₁₂, over 233 Å², and 11.4 Å thick. Here only 40 atoms count as its back, and the rest are free.", "known_errors": "This is one trajectory, and no yield or mean. The first collision changes smoothly with the aim and the energy, but what leaves and what damage stays can change wholly with a shift of a few tenths of an Å, as a real surface's vibrations would bring. The surface is undamaged, where one under a plasma is soon disordered. The electrons stay in their ground state, so an ion's neutralisation energy and any heating of the electrons are left out. Along the part of its path that lies no more than 1 Å outside the slab, Lindhard and Scharff's formula puts the projectile's loss to them at 0.2 eV (under 1% of its energy), which is only a rough guide for so slow an atom. The usual cells' sizes and frictions were tested with the learned potential NEP89 and a ZBL repulsion, on 780 impacts of Ar at 25 to 75 eV on 13 surfaces, against cells of about 800 to 1,500 atoms, which for the amorphous ones were wider but no deeper. The projectile's fate was the same in 97%, and the energy that it kept differed by a mean 0.4% of the impact's. Where either cell lost an atom off its top, both lost as many in about 70%. The counts of broken bonds differed by 28% of their mean. This sort of impact hasn't been checked against measurements.", "doubts": ["Some of these results are doubtful; see the notes after them."], "depths": "Depths count down from the host's top, which is the highest atom of its own elements in the slab at rest, outside any loose molecule, and are negative above that. Bonds are judged by distance.", "first_atoms_near_the_line_of_flight_in_r²SCAN": [{"atom": "O", "depth_Å": 0.0, "off_the_line_by_Å": 0.03, "bonded_to": "1 Ga and 1 In", "its_shortest_bond_Å": 1.78, "Bader_charge_e": -1.15}, {"atom": "Ga", "depth_Å": 1.21, "off_the_line_by_Å": 1.34, "bonded_to": "4 O", "its_shortest_bond_Å": 1.78, "Bader_charge_e": 1.83}, {"atom": "In", "depth_Å": 1.18, "off_the_line_by_Å": 1.6, "bonded_to": "4 O", "its_shortest_bond_Å": 1.98, "Bader_charge_e": 1.8}, {"atom": "O", "depth_Å": 2.6, "off_the_line_by_Å": 1.04, "bonded_to": "1 Ga and 2 In", "its_shortest_bond_Å": 1.91, "Bader_charge_e": -1.28}], "outcome_in_r²SCAN": "The Ar hasn't left by the end, when it's 1.4 Å above the host's top, with 0.1 eV of kinetic energy. Once relaxed it lies 0.7 Å above the host's top, 2.97 Å from the nearest In. Nothing leaves within 701 fs. Once relaxed, atoms of the slab that have moved by over 1 Å: 1 Ga and 4 O (the deepest began 4.2 Å beneath the host's top), of which 1 took a like atom's place. The furthest move is 3.04 Å. Bonds between its remaining atoms that are broken: 1 In–O and 1 Ga–O. New ones: 2 Ga–O, 1 Zn–O and 1 In–O (1.95 to 2.25 Å).", "the_trajectory_in_r²SCAN": {"fs": 701, "steps": 275, "the_projectile's_greatest_depth_Å": -0.05, "its_closest_approaches_Å": {"Ga": 2.49, "In": 2.51, "O": 1.47}, "falls_to_a_lower_electronic_state": ["0.31 eV at 112 fs"], "greatest_kinetic_energy_of_one_of_the_slab's_atoms_eV": {"O": {"in_the_trajectory": 14.88, "from_a_head-on_collision_of_two_free_atoms": 20.42}, "In": {"in_the_trajectory": 2.3, "from_a_head-on_collision_of_two_free_atoms": 19.15}, "Ga": {"in_the_trajectory": 3.58, "from_a_head-on_collision_of_two_free_atoms": 23.16}, "Zn": {"in_the_trajectory": 0.41, "from_a_head-on_collision_of_two_free_atoms": 23.54}}, "where_the_energy_is_at_the_end_eV": {"the_motion_of_all_that_left": 0.0, "the_motion_of_all_that_stayed": 6.06, "potential_energy": 6.33, "taken_up_by_friction": 11.81, "lost_in_changes_of_electronic_state": 0.31, "lost_by_the_total's_error": 0.5}, "some_steps": {"columns": ["fs", "the projectile's depth, Å", "its kinetic energy, eV", "its nearest atom, Å", "the slab's kinetic energy, eV", "the potential energy, eV"], "rows": [[1.2, -3.32, 25.02, "O 3.32", 0.0, -0.02], [7.1, -2.67, 24.88, "O 2.67", 0.0, 0.12], [13.1, -2.02, 23.27, "O 2.04", 0.05, 1.66], [19.6, -1.38, 15.42, "O 1.55", 1.6, 8.0], [24.6, -1.01, 7.57, "O 1.49", 5.7, 11.77], [31.3, -0.72, 1.67, "O 1.85", 14.34, 9.01], [72.0, -0.32, 0.05, "In 2.84", 12.87, 12.09], [114.5, -0.23, 0.02, "In 3.26", 9.27, 15.51], [280.1, -0.09, 0.06, "O 2.68", 10.48, 11.85], [404.3, -0.4, 0.1, "In 3.54", 9.05, 10.33], [527.4, -0.59, 0.08, "O 3.20", 7.45, 8.76], [695.4, -1.33, 0.13, "O 3.28", 5.95, 6.43]]}}, "the_hardest_collision": {"about": "The step with the greatest force on the projectile, before anything had left. Its potential energy counts from the slab at rest and the projectile far away, and is a single point in each method on r²SCAN's structures.", "fs": 24.6, "depth_Å": -1.01, "nearest_atom": "O", "distance_Å": 1.49, "r²SCAN_force_eV_per_Å": 22.7, "the_projectile's_kinetic_energy_eV": 7.57, "potential_energy_eV": {"r²SCAN": 11.77, "r²SCAN+rVV10": 11.62, "PBEsol": 10.84, "RPBE": 12.09}, "the_methods'_spread": "1.25 eV, which is 5% of the impact's energy"}, "afterwards": {"about": "The slab was relaxed in r²SCAN to forces of 0.04 eV/Å, which can leave a few tenths of an eV of strain. The lasting energy is that of this slab over the untouched slab's and the free projectile's. The other methods' are single points on r²SCAN's structures.", "lasting_energy_eV (negative is downhill)": {"r²SCAN": 1.07, "r²SCAN+rVV10": 0.83, "PBEsol": 1.01, "RPBE": 1.87}, "methods_on_its_sign": "they agree", "starting_places_with_no_like_atom_within_1_Å": "1 Ga and 3 O", "the_projectile's_place": "-0.33 -0.17 0.66", "the_furthest_moves_of_over_1_Å": ["O from -0.03 0.01 0.00 to 0.28 0.03 -3.02", "O from 0.63 0.83 -2.60 to 0.61 2.73 -3.45", "Ga from -0.64 1.17 -1.21 to -0.79 1.56 -3.17", "O from -2.53 1.07 -1.58 to -3.39 0.94 -0.94", "O from -2.36 -0.47 -4.15 to -2.31 0.37 -3.59"]}, "starting_structure": {"about": "36 atoms at and beneath the first contact, relaxed in r²SCAN. All places are in Cartesian Å, with x and y from the aim, and z from the host's top. The line of flight crosses x = y = 0 at z = -0.06.", "cell": [[-10.511, 10.751, 0.0], [-11.147, -10.751, 0.0], [0.0, 0.0, 25.4]], "r²SCAN_gap_on_these_k-points_eV": 2.0, "atoms": ["O -0.03 0.01 0.00", "O -3.99 4.00 -0.42", "O -0.96 2.99 -0.95", "O 3.34 -0.64 -0.99", "In 1.38 -0.80 -1.18", "Ga -0.64 1.17 -1.21", "Ga -2.82 2.94 -1.34", "O -2.53 1.07 -1.58", "Zn 0.25 4.18 -1.62", "O 1.94 4.85 -1.79", "O -1.99 -1.92 -2.03", "Zn -2.37 -3.76 -2.03", "O -4.25 -3.98 -2.21", "O 0.80 -2.38 -2.40", "Ga -3.10 -0.48 -2.41", "Zn 1.04 -4.21 -2.44", "O -4.85 -0.97 -2.57", "Ga 4.12 -0.62 -2.59", "O 0.63 0.83 -2.60", "O -1.04 -5.03 -2.61", "O -0.72 5.72 -2.61", "O -3.06 3.96 -2.88", "O 3.79 -2.20 -3.59", "In -0.72 -1.83 -3.81", "O 3.67 0.69 -3.82", "O -2.36 -0.47 -4.15", "O 1.98 -4.36 -4.20", "In 1.77 1.49 -4.23", "O -4.24 1.78 -4.25", "O 2.64 3.42 -4.57", "Ga 2.36 -2.60 -4.69", "O -1.38 -3.57 -4.96", "Ga -2.70 1.13 -5.02", "O 0.94 -1.37 -5.02", "O -0.95 1.64 -5.27", "In 0.01 -0.02 -6.59"]}, "notes_on_the_results": {"doubts": ["The run reached its limit of time at 701 fs, while an atom was still fast or loose or might rebound, so more might yet have happened."]}, "run_times": ["r²SCAN relaxation in VASP, 2 runs (186 atoms): 4,363 to 9,011 s each on 32 vCPUs (AMD EPYC).", "single points of a free atom or molecule in VASP, in several spin states (r²SCAN) (1 atoms): 32 s on 16 vCPUs (AMD EPYC).", "a leg of a r²SCAN trajectory in VASP, 24 runs (187 atoms): 2,620 to 26,264 s each on 32 vCPUs (AMD EPYC, Intel Xeon).", "single points in VASP (r²SCAN, r²SCAN+rVV10, PBEsol, RPBE), 3 runs (186 to 187 atoms): 1,738 to 2,431 s each on 32 vCPUs (AMD EPYC).", "single points of a free atom or molecule in VASP, in several spin states (r²SCAN, r²SCAN+rVV10, PBEsol, RPBE) (1 atoms): 54 s on 16 vCPUs (AMD EPYC).", "r²SCAN relaxation in VASP, after an impact, 2 runs (187 atoms): 9,694 to 14,855 s each on 32 vCPUs (AMD EPYC).", "r²SCAN single point in VASP, with Bader's charges by critic2 (186 atoms): 1,355 s on 32 vCPUs (AMD EPYC)."]}